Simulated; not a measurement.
{"formula": "LiSr2MnH6", "space_group": "Fm-3m", "property": "refractive index and optical absorption", "method": {"name": "r²SCAN by independent particles, moved to HSE06's gap, without excitons, local fields, phonons or spin–orbit coupling", "program": "dft"}, "notes": ["The onsets share the error of HSE06's gap. In our tests on eight compounds of Cr, Fe, Co or Ni without moments, HSE06's gap was always wider than the measured one, by 0.5 to 2.3 eV, about as much as it lay above plain r²SCAN's.", "The remaining notes are on the crystal's structure and ground state.", "The gap in r²SCAN is typically 20 to 30% too narrow, by our tests."], "caution": "Some of these results are doubtful; see the notes after them.", "values": {"refractive_index_at_long_wavelengths": 2.08, "electronic_permittivity": 4.31, "refractive_index_at_589_nm": 2.15, "abbe_number": 21, "onset_of_direct_absorption_at_1_per_μm_eV": 3.56, "onset_above_band_gap_eV": 0.22, "onset_of_direct_absorption_at_10_per_μm_eV": 4.22, "direct_absorption_at_589_nm_per_μm": 0, "efficiency_of_an_ideal_solar_cell_0.5_μm_thick_by_direct_absorption_percent": 1.1}, "structure": {"cell": {"a": 7.476}, "sites": [["Li", "4a", 0, 0, 0], ["Sr", "8c", 0.25, 0.25, 0.25], ["Mn", "4b", 0.5, 0.5, 0.5], ["H", "24e", 0.2678, 0, 0]], "relaxed_in": "r²SCAN", "starting_structure": "a calculated one from the Open Quantum Materials Database"}, "ground_state": {"method": "r²SCAN", "program": "dft", "energy_above_hull_meV_per_atom": 40, "magnetic_order": "none"}, "notes_on_the_results": {"notes": ["The shift to HSE06's gap, of 1.74 eV, is probably set by d or f levels. It would then be false for the other transitions, and this spectrum far from the real one.", "Every transition is moved up by 1.74 eV, which makes the least direct gap 3.38 eV, as in HSE06. The band gap in HSE06 is 3.33 eV, and without phonons nothing is absorbed between the two.", "The transition across r²SCAN's least direct gap, at X, is forbidden or nearly so: its Kane energy 2|p|²/m is under 0.01 eV. No transition at that point up to 3.0 eV higher has a mean Kane energy of 1 eV.", "Up to 10 eV, the mean ε₂, smoothed by 0.1 eV, has peaks of 1.8 at 4.3 eV, 5.5 at 5.1 eV, 10 at 7.5 eV and 9.5 at 8.9 eV.", "The shift exceeds the gap that it corrects, so the strength of the absorption near the edge is uncertain."], "on_the_method": {"known_error": "In our test on pyrite, in which so large a shift was set by d levels, this method put the edge of absorption over 1 eV too high."}}, "run_times": {"this_property": ["HSE06 single point with band energies (10 atoms, 5×5×5 k-mesh, bands at 3 k-points): 9 s on 16 vCPUs (Intel Xeon).", "r²SCAN single point with independent-particle optics (10 atoms, 6×6×6 k-mesh, 63 bands, k·p interpolation between the k-points): 22 s on 4 vCPUs (Intel Xeon).", "r²SCAN single point with independent-particle optics (10 atoms, 6×6×6 k-mesh, 1 k-point for the optics, 29 empty bands): 8 s on 4 vCPUs (Intel Xeon).", "Together these used 4.4 vCPU-minutes."]}}